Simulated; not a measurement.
{"formula": "K4Mo3O7(O2)4·2H2O", "space_group": "P-1", "property": "effective masses", "method": {"name": "r²SCAN without spin–orbit coupling or phonons, as the bare bands' conductivity masses, averaged over each edge's carriers at 300 K", "program": "The DFT code and BoltzTraP2 26.3.1"}, "notes": ["A carrier's mass is the harmonic mean over directions.", "The distance to the next band is the least at one k-point, among the states within 0.1 eV of the edge.", "A density-of-states mass gives the effective density of states at 300 K, and can lie under the conductivity mass where a band isn't parabolic.", "Values are capped at 50 mₑ. A heavier mass is only rough, and the interpolation's noise can make it far too light.", "Coordinates of k are in the reciprocal axes of the conventional cell.", "The remaining notes are on the crystal's structure and ground state.", "The gap in r²SCAN is typically 20 to 30% too narrow, by our tests."], "caution": "Some of these results are doubtful; see the notes after them.", "values": {"electron_mass_mₑ": 38, "electron_masses_by_direction_mₑ": {"at 13° from c": 23, "at 12° from the normal to the bc plane": 37, "at 9° from b": "over 50"}, "electron_density_of_states_mass_mₑ": 11, "effective_density_of_conduction_states_at_300_K_per_cm3": 8.7e+20, "conduction_bottom_at": "zone-boundary point k = (0, 0.5, 0)", "distance_to_the_next_conduction_band_eV": 0.05, "hole_mass_mₑ": 20, "hole_masses_by_direction_mₑ": {"along a": 7.5, "at 21° from the normal to the ac plane": "over 50", "at 9° from [01−1]": "over 50"}, "hole_density_of_states_mass_mₑ": 12, "effective_density_of_valence_states_at_300_K_per_cm3": 9.9e+20, "valence_top_at": "zone-boundary point k = (0, 0.5, 0)", "distance_to_the_next_valence_band_eV": 0.02}, "structure": {"cell": {"a": 8.436, "b": 8.391, "c": 12.172, "alpha": 103.25, "beta": 104.82, "gamma": 102.63}, "sites": [["K", "2i", 0.0674, 0.3042, 0.4155], ["K", "2i", 0.2706, 0.4488, 0.036], ["K", "2i", 0.3326, 0.9871, 0.0893], ["K", "2i", 0.4294, 0.7616, 0.5216], ["Mo", "2i", 0.0835, 0.811, 0.2761], ["Mo", "2i", 0.2675, 0.5833, 0.7695], ["Mo", "2i", 0.3051, 0.1404, 0.7392], ["O", "2i", 0.0222, 0.8101, 0.1067], ["O", "2i", 0.059, 0.0433, 0.6961], ["O", "2i", 0.0821, 0.757, 0.4236], ["O", "2i", 0.0915, 0.6705, 0.1262], ["O", "2i", 0.104, 0.1931, 0.1274], ["O", "2i", 0.1243, 0.6281, 0.3429], ["O", "2i", 0.1699, 0.7215, 0.8408], ["O", "2i", 0.1995, 0.3714, 0.7902], ["O", "2i", 0.2158, 0.57, 0.6185], ["O", "2i", 0.2726, 0.1965, 0.5885], ["O", "2i", 0.2815, 0.956, 0.3269], ["O", "2i", 0.3243, 0.1541, 0.9072], ["O", "2i", 0.3656, 0.9604, 0.7044], ["O", "2i", 0.3612, 0.3914, 0.3519], ["O", "2i", 0.4407, 0.2935, 0.6753], ["O", "2i", 0.4786, 0.2565, 0.896], ["O", "2i", 0.4894, 0.6678, 0.8363], ["H", "2i", -0.0057, 0.7783, 0.8516], ["H", "2i", 0.0658, 0.1733, 0.0416], ["H", "2i", 0.2937, 0.3197, 0.2709], ["H", "2i", 0.4478, 0.4744, 0.3382]], "relaxed_in": "r²SCAN", "starting_structure": "a calculated one from the Materials Project"}, "ground_state": {"method": "r²SCAN", "program": "dft", "energy_above_hull_meV_per_atom": 105, "magnetic_order": "none"}, "notes_on_the_results": {"notes": ["Electrons, whose edge lies at the zone-boundary point k = (0, 0.5, 0): 22.9 mₑ at 13° from c, 37.0 at 12° from the normal to the bc plane and 130 at 9° from b, with a harmonic mean of 38.4. Their density-of-states mass, with all bands and valleys, is 10.7 mₑ. At the edge's own wavevector, the next band lies 0.10 eV higher. Among the states within 0.1 eV of the edge, that vertical distance falls to about 0.05 eV.", "Holes, whose edge lies at the zone-boundary point k = (0, 0.5, 0): 7.45 mₑ along a, 88 at 21° from the normal to the ac plane and 180 at 9° from [01−1], with a harmonic mean of 19.8. Their density-of-states mass, with all bands and valleys, is 11.6 mₑ. At the edge's own wavevector, the next band lies 0.04 eV lower. Among the states within 0.1 eV of the edge, that vertical distance falls to about 0.02 eV.", "The remaining notes are on the crystal's structure and ground state.", "The crystal's relaxation moved far from the starting structure."], "on_the_method": {"known_error": "We have no test on bands as narrow as its electrons' and holes', whose masses depend strongly on the functional, and whose real carriers often hop as small polarons."}}, "run_times": {"this_property": ["r²SCAN single point with band energies, 4 runs (56 atoms, 18 k-points): from 29 s (bands at 38 k-points) to 1.9 min (bands at 320 k-points) on 16 vCPUs, summing to 6.0 min.", "BoltzTraP2, band interpolation and Boltzmann transport (56 atoms, 13 bands, 218 irreducible k-points): 3 s on 4 vCPUs (AMD EPYC).", "Together these used 96 vCPU-minutes."]}}